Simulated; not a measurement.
{"formula": "Ba2UTiS6", "space_group": "C2/m", "property": "electric field gradients and quadrupole couplings", "method": {"name": "r²SCAN+rVV10", "program": "dft", "known_error": "In our tests on 74 crystals, none a known magnet or with a U, 83 quadrupole couplings lay typically 10% from the measured ones, but small ones can be far off, and in four salts with nearly degenerate d orbitals Fe's Mössbauer splittings were mostly 1.6 to 3 times too large."}, "notes": ["The gradients are for atoms at rest. Vzz is the tensor's principal value of largest size. A coupling is the size of eQVzz/h, for the isotope's tabulated quadrupole moment Q (Stone, IAEA, INDC(NDS)-0833, 2021). A site's number counts its element's sites in the structure's order.", "Spin–orbit coupling is left out, which can move the gradients at and beside U. In our tests it moved some heavy elements' by next to nothing, and Bi's in Bi₂Se₃ by over half.", "The gradients are those of the magnetic state, whose order, uneven filling of the orbitals or slight distortion can give a site a gradient or an asymmetry that the structure's symmetry forbids. Where it makes a site's atoms differ, the largest is given. An NQR line leaves out the hyperfine field of that order, which would split it.", "The remaining notes are on the crystal's structure and ground state.", "A partly filled 5f shell has several states in r²SCAN, and a calculation can end in one that is up to 0.1 eV per atom above the lowest, with another gap and another ranking of the magnetic orders.", "The ground state's moments on uranium are the spins alone, without the orbital moments that spin–orbit coupling brings. The real moments on uranium, and their order, may be quite different, or they may vanish.", "r²SCAN puts the filled 5f levels of uranium too high and the empty ones too low, which can close a gap, and then makes its magnetic order unreliable.", "Without a U, r²SCAN+rVV10 can turn an insulating sulfide or selenide with moments into a metal, as r²SCAN did GaV₄S₈ in our tests, though most such metals had no gap in HSE06 either.", "r²SCAN+rVV10 can give a metal moments that are too large, or that the real one lacks, and can choose the wrong order."], "caution": "Some of these results are doubtful; see the notes after them.", "structure": {"cell": {"a": 12.164, "b": 7.008, "c": 7.139, "beta": 125.65}, "sites": [["Ba", "4i", 0.2484, 0, 0.7441], ["U", "2a", 0, 0, 0], ["Ti", "2d", 0, 0.5, 0.5], ["S", "4i", 0.2587, 0, 0.1952], ["S", "8j", 0.0338, 0.257, 0.2925]], "relaxed_in": "r²SCAN+rVV10", "starting_structure": "a calculated one from the Alexandria database"}, "values": {"sites": {"Ba": {"Vzz_1e21_V_per_m2": -3.76, "asymmetry": 0.65, "isotope": "137Ba", "quadrupole_coupling_size_MHz": 21.5, "highest_NQR_line_MHz": 11.5}, "U": {"Vzz_1e21_V_per_m2": null}, "Ti": {"Vzz_1e21_V_per_m2": 3.19, "asymmetry": 0.36, "Vzz_axis": "along b", "isotope": "49Ti", "quadrupole_coupling_size_MHz": 19.1, "highest_NQR_line_MHz": 4.03}, "S1": {"Vzz_1e21_V_per_m2": -0.88, "asymmetry": 0.49, "isotope": "33S", "quadrupole_coupling_size_MHz": 1.47, "highest_NQR_line_MHz": 0.764}, "S2": {"Vzz_1e21_V_per_m2": 0.62, "asymmetry": 0.51, "isotope": "33S", "quadrupole_coupling_size_MHz": 1.04, "highest_NQR_line_MHz": 0.543}}}, "ground_state": {"method": "r²SCAN+rVV10", "program": "dft", "energy_above_hull_meV_per_atom": 30, "magnetic_order": "ferromagnetic"}, "notes_on_the_results": {"notes": ["In 10²¹ V/m², Vzz comes out as −4.56 (asymmetry 0.99) at U. That isn't given as a value, since the f shell may be partly filled, and this calculation can't be relied on for which of its orbitals are filled.", "At Ba, S1 and S2, a coarser mesh of k-points may change the gradient by up to a quarter, or by 0.04 × 10²¹ V/m² where it is small.", "Where the asymmetry is near 1, Vzz's sign and axis say little."]}, "run_times": {"this_property": ["r²SCAN+rVV10 single point with electric field gradients, 2 runs (10 atoms, spin-polarised): 2.5 min (9×9×9 k-mesh) and 4.0 min (1,536 k-points) on 16 vCPUs (Intel Xeon)."]}}